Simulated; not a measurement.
{"formula": "BaAgAuSn2", "space_group": "I-4m2", "property": "optical response and colour of a metal", "method": {"name": "r²SCAN", "program": "dft", "known_error": "In our tests on 21 metals, its reflectance near 633 nm missed the measured one by 4 percentage points in the median, but by 19 to 28 in copper, TiN and AuAl₂, and in an earlier test by 38 in VN."}, "notes": ["The spectrum is that of independent particles, without local fields or spin–orbit coupling. The free electrons' damping isn't calculated, but taken as 0.1 eV. The transitions between bands are smeared by 0.1 eV, and their lifetimes, which would smooth peaks and dips, are left out.", "A reflectance is a flat surface's at normal incidence, and the colour is that of its mirror reflection in daylight. They and ε are means over polarisations. The film is free-standing and has that mean ε, and the sunlight is AM1.5G. The sphere is far smaller than the wavelength, and a value for a range is a mean over photon energy. The dip is the lowest clear local minimum from 390 to 750 nm, and its place is only rough.", "r²SCAN puts the filled d bands of Ag and Au too high, so any transitions from them begin too low, in a true metal by some tenths of an eV.", "The lowest plasmon is taken as the first energy at which ε₁ rises through zero with an ε₂ under 2, or under 5 if that zero is sharp. The strongest peak of energy loss can lie far higher. Over 8 eV ε₁ often grazes zero, so the plasmon can be many eV wide, and another zero could have counted. Its energy hasn't been tested against measurement."], "structure": {"cell": {"a": 4.858, "c": 11.362}, "sites": [["Ba", "2a", 0, 0, 0], ["Ag", "2c", 0, 0.5, 0.25], ["Au", "2d", 0, 0.5, 0.75], ["Sn", "4e", 0, 0, 0.3718]], "relaxed_in": "r²SCAN", "starting_structure": "a calculated one from the Alexandria database"}, "values": {"unscreened_plasma_energy_of_free_electrons_eV": 5.05, "least_unscreened_plasma_energy_over_polarisations_eV": 4.74, "polarisation_of_plasmon_and_onset": "along c", "lowest_plasmon_eV": 10.33, "interband_onset_eV": null, "reflectance_percent": {"450 nm": 53, "550 nm": 49, "633 nm": 44, "650 nm": 43}, "permittivity_at_633_nm": {"ε1": 5.4, "ε2": 14}, "dip_in_reflectance": {"wavelength_nm": 730, "reflectance_percent": 42}, "interband_ε2": {"0.5 eV": 28, "0.75 eV": 16, "1 eV": 12, "1.25 eV": 9.3, "1.5 eV": 10, "2 eV": 14, "3 eV": 13, "5 eV": 6.2}, "colour_CIELAB": {"L*": 75, "a*": -2, "b*": -4, "C*": 5}, "sunlight_absorbed_by_an_opaque_piece_percent": 45, "daylight_through_a_10_nm_film_percent": 27, "width_of_hyperbolic_range_eV": 0.0, "absorption_of_a_small_sphere_in_water_um2_per_um3": {"400 to 700 nm": 16, "700 to 1350 nm": 9.5}, "mean_interband_ε2_from_800_to_2500_nm": 14}, "ground_state": {"method": "r²SCAN", "program": "dft", "energy_above_hull_meV_per_atom": 16, "magnetic_order": "none"}, "notes_on_the_results": {"notes": ["The free electrons' plasma energy is 5.05 eV (4.7 across c and 5.6 along c). The plasmon is given for light polarised along c, where the crystal conducts best. That polarisation's ε₁ first rises through zero at 1.67 eV, but with an ε₂ of 9.5 that is too damped to count as a plasmon. The lowest zero that is sharp, or has little loss, is the plasmon at 10.33 eV.", "Up to 8 eV, the mean ε₂ of the transitions between bands has a local peak of 17 at 2.4 eV. For light polarised along c, the ε₂ of the transitions between bands is already over 1 at 0.3 eV, the lowest energy that is looked at, so no onset is given. A clear window, in which it stays under 1 just above the plasmon, is looked for only where the plasmon lies under 5 eV.", "At 633 nm, depending on the polarisation, it reflects 41% across c and 49% along c, a contrast of 8 points.", "Between 0.5 and 5 eV, a small sphere of it in water absorbs with its most prominent peak at 1.56 eV, where its cross-section for each volume is 13 μm² per μm³ and ε is −3.6 + 7.7i for the polarisation that absorbs most. By 5 eV that cross-section has risen further, to 74. The sphere's plasmon needs ε₁ near −3.5 and a small ε₂.", "From 1.97 eV to 2.60 eV, ε₁ is negative for one polarisation and positive for another, and that is the widest of several such stretches. But to count as hyperbolic it has to be larger in size than ε₂ in both, and no such range is 0.05 eV wide. Within that stretch it comes nearest at 2.41 eV, where ε is 4.2 + 20i across c and −2.8 + 13i along c."]}, "run_times": {"this_property": ["r²SCAN single point with independent-particle optics (5 atoms, 512 k-points, 82 bands, k·p interpolation between the k-points): 80 s on 4 vCPUs (AMD EPYC)."]}}